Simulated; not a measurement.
{"formula": "CePdIn", "space_group": "P-62m", "property": "a calculation that gave no result", "of": {"calculation": "magnetocrystalline anisotropy", "settings": {"functional": "r2SCAN", "self-consistent": false}}, "method": {"name": "magnetocrystalline anisotropy, for the crystal as relaxed in r²SCAN", "program": "dft"}, "notes": ["The remaining notes are on the crystal's structure and ground state.", "r²SCAN leaves the 4f electron of trivalent Ce at the Fermi level, which can make an insulator a metal. A partly filled 4f shell has several states in r²SCAN, and a calculation can end in one that is up to 0.1 eV per atom above the lowest.", "r²SCAN can give a metal moments that are too large, or that the real one lacks, and can choose the wrong order."], "caution": "The crystal's structure or ground state is in some doubt; see the notes after the results.", "structure": {"cell": {"a": 7.78, "c": 4.019}, "sites": [["Ce", "3f", 0.414, 0, 0], ["Pd", "1a", 0, 0, 0], ["Pd", "2d", "1/3", "2/3", 0.5], ["In", "3g", 0.7498, 0, 0.5]], "relaxed_in": "r²SCAN", "starting_structure": "a measured one from the Crystallography Open Database"}, "ground_state": {"method": "r²SCAN", "program": "dft", "energy_above_hull_meV_per_atom": 0, "magnetic_order": "antiferromagnetic", "kind_of_order_is_decided_in_this_method": false}, "notes_on_the_results": {"notes": ["The anisotropy is not settled, since the spins' response to spin–orbit coupling could not be solved.", "The remaining notes are on the crystal's structure and ground state.", "Learned potentials relaxed some other structures of this formula and put them higher, and DFT didn't calculate them, so one may still be lower.", "The magnetic order is undecided, since the lowest states are too close to rank with confidence."]}, "run_times": {"this_calculation": ["r²SCAN single point with force-theorem magnetic anisotropy, stopped by an error (18 atoms, 5×5×5 k-mesh, spin-polarised): 3.3 min on 16 vCPUs (AMD EPYC)."]}}